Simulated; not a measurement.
{"formula": "FeNi3Ga2", "space_group": "P-3m1", "property": "magnetic ground state among collinear orders", "method": {"name": "r²SCAN", "program": "dft", "known_error": "On metals of V to Ni other than oxides and halides in our tests, it told rightly whether a magnet has a net moment or is an antiferromagnet in 82 of 96, made strong magnets' net moments 14% too large on average, and gave moments to 13 of 22 that have no magnetic order. Its competing phases and elements may have used any of our builds. Put on one zero, their energies agreed within 0.13 meV per atom in nine of ten, but about one magnetic run in fifty ended in another state."}, "notes": ["The moments are spins alone, and a site's is that within a sphere whose radius is about 0.4 of its atom's shortest bond.", "A label such as Ni2 counts that element's sites, in the structure's order.", "r²SCAN puts the magnetic metals Cr, Fe and Co too low in energy beside many of their compounds, so one that has been made can seem unstable, most of all where that element is among its competing phases.", "Plain r²SCAN's moments in the antiferromagnetic metals that we tested were about right where the measured ones are large, but 1 to 2 μB too high where those are about 2 μB or less. Plain r²SCAN also gives moments, small or large, to many metals that have no magnetic order."], "caution": "Some of these results are doubtful; see the notes after them.", "values": {"magnetic_order": "antiferromagnetic", "kind_of_order_is_decided_in_this_method": true, "net_moment_μB_per_formula_unit": 0.0, "site_moments_μB": {"Fe": [3.07, -3.07], "Ni2": [0.38, -0.38]}, "list_of_orders": [{"order": "the ground state's order (spins opposed in none of the Fe–Fe pairs at 4.04 Å, all at 4.96 Å and none at 7.00 Å)", "energy_meV_per_magnetic_atom": -44}, {"order": "parallel spins", "energy_meV_per_magnetic_atom": 0}, {"order": "spins opposed in 2/3 of the Fe–Fe pairs at 4.04 Å, none at 4.96 Å and 1/3 at 7.00 Å", "energy_meV_per_magnetic_atom": 46}, {"order": "spins opposed in 2/3 of the Fe–Fe pairs at 4.04 Å, none at 4.96 Å and 2/3 at 7.00 Å", "energy_meV_per_magnetic_atom": 52}]}, "structure": {"cell": {"a": 4.036, "c": 4.986}, "sites": [["Fe", "1a", 0, 0, 0], ["Ni", "1b", 0, 0, 0.5], ["Ni", "2d", "1/3", "2/3", 0.1707], ["Ga", "2d", "1/3", "2/3", 0.6784]], "relaxed_in": "r²SCAN", "starting_structure": "a calculated one from the Alexandria database"}, "ground_state": {"method": "r²SCAN", "program": "dft", "energy_above_hull_meV_per_atom": 25}, "notes_on_the_results": {"notes": ["By their coarse meshes of k-points, the list's energies can be several meV off.", "Spins are parallel out to 4.04 Å, and opposed in all of the Fe–Fe pairs at 4.99 Å and in all at 6.41 Å. The spins form alternating (001) layers, 5.0 Å apart.", "This is the lowest state found from seven collinear starts. The list's distances and energies, per Fe, are from rougher runs with fewer k-points, on the structure relaxed from parallel spins. With the two compared states relaxed and with the full k-points, this state lies 45 meV per Fe below parallel spins. The list leaves out further states, from +63 up."]}}